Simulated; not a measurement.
{"formula": "CaMgIn", "space_group": "I4/mmm", "property": "orbital make-up of the electronic states", "method": {"name": "r²SCAN, with Löwdin's projections of the states", "program": "our DFT code", "known_error": "In our tests on 61 crystals, our DFT code and VASP agreed within 0.05 eV on a centre and 1 point on a share nine times in ten, but another choice of orbitals often changes a share by 10 to 60% of itself, and typically moves a centre by 0.1 eV, or by 0.3 for an early metal's d and 0.7 for a metal's p."}, "notes": ["Our DFT code projects the states on free atoms' orbitals, made orthogonal by Löwdin's method, and our own script averages over energy, so counts and shares are approximate.", "A shell's centre is the mean energy of the middle 80% of its filled states, over all its element's atoms, and its marks are the means around their 10% and 90% points. Its count includes its share of the bonds, so a formally empty shell has one too.", "Energies are from the Fermi level, and states are counted down to −17 eV. A shell may have gaps between its marks, so its centre is a mean and needn't be a level. Weight in a distant band can pull a mark far out, and the centre too.", "Densities of states are of both spins, and are converged to about 5%, except beside narrow peaks and in dips. Those at the Fermi level are averaged over about 0.1 eV, so beside a steep edge they take in its tail.", "The rest of the states lies in shells that aren't named, such as most elements' outer s, or in no orbital, as between the atoms. Most metals' empty p shells aren't projected on, so their neighbours' counts and shares take in part of that weight.", "The empty d shell of Ca is projected on for the shares, and not for the counts.", "The d shell of Ca is wide enough to take in part of the neighbours' states, so its weight at the Fermi level can be too high.", "These states are calculated without spin–orbit coupling, which would split In 5p."], "values": {"filled_shells": {"In 5s": {"electrons_per_atom": 1.7, "centre_eV": -5.4, "lower_mark_eV": -7.0, "upper_mark_eV": -2.2}, "In 5p": {"electrons_per_atom": 3.4, "centre_eV": -1.59, "lower_mark_eV": -3.7, "upper_mark_eV": -0.3}}, "states_at_the_fermi_level_per_eV_per_atom": 0.56, "mean_states_per_eV_per_atom_in_ranges_from_the_fermi_level": {"−1.5 to 0 eV": 0.53, "−0.3 to 0 eV": 0.71, "0 to 0.3 eV": 0.49, "0 to 1.5 eV": 0.53}, "shares_at_the_fermi_level_percent": {"In 5p": 51, "Ca 3d": 31, "In 5s": 1, "the rest": 17}, "states_at_the_fermi_level_per_eV_per_atom_of_its_element": {"Ca 3d": 0.51, "In 5s": 0.02, "In 5p": 0.86}}, "structure": {"cell": {"a": 4.613, "c": 15.954}, "sites": [["Ca", "4e", 0, 0, 0.1698], ["Mg", "4c", 0, 0.5, 0], ["In", "4e", 0, 0, 0.3802]], "relaxed_in": "r²SCAN", "starting_structure": "a calculated one, made by putting other elements into a structure from the Materials Project or the Crystallography Open Database and relaxing it with the learned potential PET-OMat"}, "ground_state": {"method": "r²SCAN", "program": "our DFT code", "energy_above_hull_meV_per_atom": 51, "magnetic_order": "none"}, "notes_on_the_results": {"notes": ["Within 1.5 eV of the Fermi level the density of states, per eV and atom and averaged over about 0.1 eV, is highest (0.76) at −0.20 eV. It stays above half of that from −2.03 to +1.33 eV, which reaches beyond those 1.5 eV. Within 1.5 eV of the Fermi level it is lowest (0.31) at the upper end of that range.", "The remaining notes are on the crystal's structure and ground state.", "The crystal lies 51 meV per atom above another structure of this formula, one from OQMD in space group P-62m."]}, "run_times": {"this_property": ["Our DFT code, r²SCAN single point with density of states, 2 runs (6 atoms, 8×8×8 k-mesh, 15×15×15 k-mesh for the density of states): 20 s each on 16 vCPUs (Intel Xeon).", "Of these, the runs added for the analysis of the shells (methods run: r²SCAN) used 5.3 vCPU-minutes.", "Of these, the runs added for the analysis of the Fermi level (methods run: r²SCAN) used 5.3 vCPU-minutes.", "A calculation may also rest on runs that weren't added for it."]}}